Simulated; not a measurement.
{"formula": "AgCuZnSiTe4", "space_group": "I-4", "property": "second-order optical susceptibility", "method": {"name": "r²SCAN perturbation theory to third order, for the electrons at low frequency with the ions held, on the structure from r²SCAN+rVV10", "program": "The DFT code, with our own scripts for the figures over directions", "known_error": "The error of these figures isn't known, since our tests against measurement counted no such run."}, "notes": ["The response has local fields but no excitons, and keeps r²SCAN's own gap, which is about 0.5 eV on its k-mesh, though a mesh can miss the band edges.", "Copper's filled 3d levels lie too high in r²SCAN, which often makes the gap far too narrow, so the electrons' response may be several times too large.", "If spin–orbit coupling, which this response leaves out, makes the real gap narrower than r²SCAN's is without it, the electrons' response is probably larger, and if it closes or inverts the gap these values don't hold.", "The remaining notes are on the crystal's structure and ground state.", "The ground state's two gaps alone don't show whether spin–orbit coupling has inverted the bands.", "r²SCAN+rVV10 puts Cu's and Ag's filled d levels too high, so such a compound's gap is typically 0.6 to 1.1 eV too narrow, and can close.", "With spin–orbit coupling a gap in r²SCAN+rVV10 is usually too narrow, unless the bands are inverted, so it needn't be nearer the real one than the gap without."], "caution": "Some of these results are doubtful; see the notes after them.", "structure": {"cell": {"a": 6.038, "c": 12.176}, "sites": [["Ag", "2a", 0, 0, 0], ["Cu", "2b", 0, 0, 0.5], ["Zn", "2c", 0, 0.5, 0.25], ["Si", "2d", 0, 0.5, 0.75], ["Te", "8g", 0.228, 0.2461, 0.6266]], "relaxed_in": "r²SCAN+rVV10", "starting_structure": "a calculated one from the Open Quantum Materials Database"}, "values": {"powder_d_pm_per_V": null, "largest_d_with_pump_and_harmonic_polarised_alike_pm_per_V": null}, "ground_state": {"method": "r²SCAN+rVV10", "program": "dft", "energy_above_hull_meV_per_atom": 28, "magnetic_order": "none"}, "notes_on_the_results": {"notes": ["This run failed a check, so its figures are only in these notes, as calculated, and aren't given as values. In r²SCAN+rVV10 the least direct gap is only 0.46 eV, under our limit of 0.7 eV, below which a response of third order depends strongly on the gap, and may not be converged.", "d = χ⁽²⁾/2 in pm/V, with x, y and z along a, b and c: d₁₄ = +219, d₃₁ = +22.1, and symmetry gives the rest.", "Kurtz and Perry's root mean square over orientations, as for a powder, is 186 pm/V. With the pump and its harmonic polarised alike, d reaches 254 pm/V, at θ = 55° from z and φ = 42° from x.", "The electrons' refractive index at low frequency is 3.243 for light polarised across c and 3.332 along it. Miller's ratio, the powder's d over the cube of the mean susceptibility of 9.71, is 0.203 pm/V. The run bounds its own numerical error at 0.14 pm/V in an entry of d."]}, "run_times": {"this_property": ["r²SCAN DFPT Raman tensors and χ⁽²⁾ with their ground state (8 atoms, 4×4×4 k-mesh, 9×9×9 k-mesh for the density and further k-points of its own for the field's response): 32 min on 16 vCPUs (AMD EPYC)."]}}